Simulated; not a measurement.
{"property": "migration barrier, by several methods", "host": "ZnSe", "host_structure": "zinc-blende", "defect": "interstitial Ag", "charge": 1, "unpaired_electrons": 0, "definition": "The highest point of the lowest path that was found on which the guest can travel without end in at least one direction, counted from the defect's lowest form (a form is a relaxed local minimum), at a fixed charge and spin. As for diffusion in equilibrium, the path needn't pass through that form, though a guest that starts there has to get out of it first. The guest may take a host atom's site while that atom stays beside it (within 3.3 Å for the lowest form, unless the path has a lower one, and about 4.7 Å on the way, or 0.3 Å more in the larger cell). It leaves out the energy to form the defect, and any trapping at others. That path is r²SCAN's, for travel in all three dimensions. A rough first look in r²SCAN tried the charges +2, +1 and 0, and set aside +2 and 0, for which it had no lowest form that held its carriers. This one was taken as the only one left. It needn't be the stable one at a given Fermi level.", "in_every_method": "The structures are r²SCAN's, in fixed supercells on the host's r²SCAN lattice, and the other methods' values are at those. A method shares the doubts of those that it builds on. There is no zero-point, thermal or spin–orbit term, and the two functionals have no added dispersion term. The values are for supercells with no spin polarisation, and a state with opposite moments on two parts of the defect can be lower. A charged cell has a uniform background, and no correction, which would nearly cancel in a barrier.", "check_against_measurements": "Only the two functionals were set against measurements of anything like this defect. The search can miss a lower form or path, which no later method would mend, and a measured barrier can include trapping or be along a harder direction.", "methods": [{"method": "r²SCAN", "program": "dft", "how": "Plane-wave PAW DFT, on the host's r²SCAN lattice, with the supercell fixed and all atoms free. Forms were relaxed from many starts and joined by climbing-image elastic bands, in r²SCAN at 420 eV, in 64 sites with 2×2×2 k-points. The search then went on from its low forms and hops in 128 sites with one mean-value k-point. In all it took 45 relaxations and 10 bands in r²SCAN. r²SCAN's barrier is from single points on the deciding structures, at 520 eV with 2×2×2 k-points. Those runs were made earlier, and aren't among the times below.", "known_error": "It missed 10 loosely measured barriers of interstitials, most in nitrides, by 0.43 eV on average (at worst 1.15 too low).", "barrier_eV": 0.32}, {"method": "HSE06", "program": "dft", "how": "r²SCAN's value, plus the change from r²SCAN to HSE06 in self-consistent single points, in 64 sites at 520 eV with 2×2×2 k-points.", "known_error": "With its own structures it did about as well as r²SCAN on those.", "barrier_eV": 0.34}, {"method": "RPA+ on r²SCAN's orbitals", "program": "dft", "how": "r²SCAN's value, plus the change from r²SCAN to exact exchange with random-phase correlation and a local short-range correction, evaluated once on r²SCAN's orbitals. That is for the whole cell of 64 sites at 500 eV, without the cores' correlation, at the one k-point (½, ½, 0).", "known_error": "It wasn't checked on this sort of defect, and was no nearer than r²SCAN to other guests' measured barriers. Another k-point moved its change by up to 0.24 eV in a test with a small gap, and by 0.03 or less in four others.", "barrier_eV": 0.33, "each_run_with_its_scf": ["61.2 minutes on 32 vCPUs, with 26 GiB", "32.9 minutes on 32 vCPUs, with 26 GiB"]}, {"method": "RPA+ on HSE06's orbitals", "program": "dft", "how": "HSE06's value, plus the change from HSE06 to exact exchange with random-phase correlation and a local short-range correction, evaluated once on HSE06's orbitals. That is for the whole cell of 64 sites at 500 eV, without the cores' correlation, at the one k-point (½, ½, 0).", "known_error": "It wasn't checked on this sort of defect, and was no nearer than r²SCAN to other guests' measured barriers. Other k-points moved its change by up to 0.05 eV in five hops in Si and Ge.", "barrier_eV": 0.32, "each_run_with_its_scf": ["47.9 minutes on 32 vCPUs, with 33 GiB", "45.8 minutes on 32 vCPUs, with 33 GiB"]}, {"method": "CCSD(T) embedded in RPA+", "program": "dft", "how": "The value in RPA+ on HSE06's orbitals, plus the change when coupled cluster with singles, doubles and perturbative triples replaces it for a region around the defect, in the same cell and at the same k-point. It keeps about 8 to 11 virtual natural orbitals for each occupied one, with an MP2 correction for more. The rest of the crystal stays in RPA+.", "known_error": "It wasn't checked on this sort of defect, and was no nearer than r²SCAN to other guests' measured barriers. A larger region or more virtual orbitals moved it by up to 0.03 eV in five simple closed-shell hops.", "why_null": "It wasn't run, since a region of whole shells, with all the nearest neighbours of the atoms that change, would have over about 48 occupied orbitals, the limit that was set for these machines' memory.", "barrier_eV": null}], "structures": {"about": "r²SCAN's places in the smaller cell, in Å, of the atoms near the change, at the minimum and then at the saddle, where like atoms are paired by nearness. The saddle needn't lie beside the minimum, so the arrows needn't show a single hop, and an atom's periodic image may be nearer to the guest than the place that is shown.", "unit_cell_ang": [[5.666, 0.0, 0.0], [0.0, 5.666, 0.0], [0.0, 0.0, 5.666]], "supercell_ang": [[0.0, -11.332, 0.0], [-11.332, 0.0, 0.0], [0.0, 0.0, -11.332]], "atoms": ["Ag 0.00 0.00 0.00 → 0.82 -0.82 0.82", "Se 2.87 0.00 0.00 → 3.01 0.08 -0.08", "Se -0.01 -2.87 0.00 → -0.08 -3.01 -0.08", "Se -0.01 0.00 2.87 → -0.08 0.08 3.01", "Zn 1.52 -1.52 -1.52 → 1.48 -1.48 -1.60", "Zn 1.52 1.53 1.52 → 1.48 1.60 1.49", "Zn -1.52 -1.52 1.52 → -1.61 -1.48 1.49", "Zn -1.53 1.52 -1.52 → -1.40 1.40 -1.40", "Se -0.01 0.00 -2.87 → 0.00 -0.01 -2.84", "Se -0.01 2.88 0.00 → 0.00 2.84 0.01", "Se -2.88 0.00 0.00 → -2.85 -0.01 0.01"]}, "run_times": ["r²SCAN single point, in the DFT code, 2 runs (65 atoms): 34 s each on 16 vCPUs (AMD EPYC).", "HSE06 single point, in the DFT code, 2 runs (65 atoms): 205 s each on 16 vCPUs (AMD EPYC).", "RPA+ single point on r²SCAN's orbitals, in the DFT code, 2 runs (65 atoms): 1,977 to 3,674 s each on 32 vCPUs (AMD EPYC, Intel Xeon).", "RPA+ single point on HSE06's orbitals, in the DFT code, 2 runs (65 atoms): 2,747 to 2,875 s each on 32 vCPUs (AMD EPYC)."]}